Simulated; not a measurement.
{"formula": "Ba7Br2Cl12", "space_group": "P-6", "property": "spin–orbit splittings at the band edges", "method": {"name": "r²SCAN with spin–orbit coupling", "program": "dft", "known_error": "In our tests on 11 semiconductors with no atom heavier than tellurium, r²SCAN's split-off energies were typically 5% under the measured ones (in Carrier and Wei, arXiv:cond-mat/0403409), while its gaps are usually too narrow, and its spin splittings have had only one test against measurement (Sakano et al., arXiv:1205.3005)."}, "notes": ["The bands, and so the gap, were made self-consistent with spin–orbit coupling, with no atom moved.", "The remaining notes are on the crystal's structure and ground state.", "The gap of a halide in r²SCAN+rVV10 is typically 25 to 35% too narrow, by our tests."], "caution": "Some of these results are doubtful; see the notes after them.", "values": {"r²SCAN_gap_without_the_coupling_eV": 5.21, "r²SCAN_gap_with_the_coupling_eV": 5.1, "valence_top_at": "Γ", "conduction_bottom_at": "Γ", "valence_spin_splitting_meV": 0, "valence_spin_splitting_coefficient_α_eV_Å": "under 0.05", "conduction_spin_splitting_meV": 0, "conduction_spin_splitting_coefficient_α_eV_Å": "under 0.05"}, "structure": {"cell": {"a": 12.467, "c": 4.704}, "sites": [["Ba", "1a", 0, 0, 0], ["Ba", "3j", 0.4161, 0.1241, 0], ["Ba", "3k", 0.1272, 0.7118, 0.5], ["Br", "1c", "1/3", "2/3", 0], ["Br", "1f", "2/3", "1/3", 0.5], ["Cl", "3j", 0.1165, 0.2785, 0], ["Cl", "3j", 0.4335, 0.3753, 0], ["Cl", "3k", 0.0487, 0.437, 0.5], ["Cl", "3k", 0.2217, 0.127, 0.5]], "relaxed_in": "r²SCAN+rVV10", "starting_structure": "a calculated one from the Alexandria database"}, "ground_state": {"method": "r²SCAN+rVV10", "program": "dft", "energy_above_hull_meV_per_atom": 28, "magnetic_order": "none"}, "notes_on_the_results": {"notes": ["Without the coupling, the valence edge at Γ has three levels within 31 meV. With it, the second pair of levels there lies 17 meV lower than the first, and the third 254 meV lower. The closest fit to one threefold level has a split-off energy of 244 meV. That doesn't count as a value, since without the coupling another level lies only 209 meV beyond them, and may be among those pairs.", "Without the coupling, the conduction edge isn't a threefold level that lies clear of the other bands, so it gets no split-off energy.", "Spins at the valence edge: the band's two branches lie within 1 meV of each other. Near Γ they have no splitting that is linear in k, or one with a coefficient under 0.05 eV Å.", "Spins at the conduction edge: the band's two branches lie within 1 meV of each other. Near Γ they have no splitting that is linear in k, or one with a coefficient under 0.05 eV Å."]}, "run_times": {"this_property": ["r²SCAN single point, 2 runs (21 atoms): 22 s (20 k-points) and 41 s (72 k-points) on 4 vCPUs (Intel Xeon).", "r²SCAN single point with band energies (21 atoms, 20 k-points, bands at 40 k-points): 28 s on 16 vCPUs (Intel Xeon).", "r²SCAN single point with band energies (21 atoms, 20 k-points, bands at 3 k-points): 20 s on 4 vCPUs (Intel Xeon).", "r²SCAN+SOC single point with band energies (21 atoms, 20 k-points, with a search for the band edges over many further k-points): 2.4 min on 16 vCPUs (Intel Xeon).", "Together these used 52 vCPU-minutes."]}}